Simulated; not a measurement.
{"formula": "CsTlCaF6", "space_group": "Imma", "property": "Bader charges", "method": {"name": "r²SCAN, with Bader's analysis of the density", "program": "our DFT code", "known_error": "In our tests on over 100 crystals, our DFT code's and VASP's mean charges of an element differed by 0.01 e in the median, and by about 0.3 e at most, in perchlorates, where our DFT code's match a calculation with all the electrons."}, "notes": ["Sites are numbered by element in the order of the structure's list, and are given only where an element's atoms differ by 0.05 e or more.", "A Bader charge is not an oxidation state: in a salt it's usually smaller, and in an alloy it also counts how the atoms share the space.", "Our own script averages the atoms' charges, and gives any maximum of the density on a bond between two like atoms of a non-metal or metalloid to those atoms.", "The values leave out spin–orbit coupling.", "The remaining notes are on the crystal's structure and ground state.", "The gap of a halide in r²SCAN is typically 25 to 35% too narrow, by our tests."], "values": {"mean_charges_e": {"Cs": 0.95, "Tl": 1.95, "Ca": 1.68, "F": -0.76}, "charges_of_unlike_sites_e": {"F1": -0.85, "F2": -0.72, "F3": -0.75}, "mean_basin_volumes_Å3": {"Cs": 42.5, "Tl": 15.1, "Ca": 11.6, "F": 18.1}}, "structure": {"cell": {"a": 7.996, "b": 8.188, "c": 11.601}, "sites": [["Cs", "4e", 0, 0.25, 0.581], ["Tl", "4a", 0, 0, 0], ["Ca", "4c", 0.25, 0.25, 0.25], ["F", "4e", 0, 0.25, 0.3265], ["F", "4e", 0, 0.25, 0.9283], ["F", "16j", 0.1988, 0.0538, 0.118]], "relaxed_in": "r²SCAN", "starting_structure": "a calculated one from the Alexandria database"}, "ground_state": {"method": "r²SCAN", "program": "our DFT code", "energy_above_hull_meV_per_atom": 62, "magnetic_order": "none"}, "notes_on_the_results": {"notes": ["The basins leave out 6% of the cell, where the density is under 0.001 electrons per bohr³."]}, "run_times": {"this_property": ["Our DFT code, r²SCAN single point with Bader charges (18 atoms, 5×5×5 k-mesh): 51 s on 4 vCPUs (Intel Xeon)."]}}